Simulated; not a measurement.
{"formula": "Ti5MnRh6", "space_group": "P2/m", "property": "Bader charges", "method": {"name": "r²SCAN, with Bader's analysis of the density", "program": "our DFT code", "known_error": "In our tests on over 100 crystals, our DFT code's and VASP's mean charges of an element differed by 0.01 e in the median, and by about 0.3 e at most, in perchlorates, where our DFT code's match a calculation with all the electrons."}, "notes": ["A Bader charge is not an oxidation state: in a salt it's usually smaller, and in an alloy it also counts how the atoms share the space.", "Our own script averages the atoms' charges, and gives any maximum of the density on a bond between two like atoms of a non-metal or metalloid to those atoms.", "Electrons between the atoms, as in an electride, count as an atom's unless the density has a maximum there.", "The remaining notes are on the crystal's structure and ground state.", "r²SCAN can give a metal moments that are too large, or that the real one lacks, and can choose the wrong order."], "structure": {"cell": {"a": 4.453, "b": 5.932, "c": 6.8, "beta": 102.44}, "sites": [["Ti", "1a", 0, 0, 0], ["Ti", "2m", 0.3212, 0, 0.671], ["Ti", "2n", 0.3208, 0.5, 0.6782], ["Mn", "1b", 0, 0.5, 0], ["Rh", "2j", 0.5, 0.2457, 0], ["Rh", "4o", 0.1887, 0.2505, 0.3458]], "relaxed_in": "r²SCAN", "starting_structure": "a calculated one from the Alexandria database"}, "values": {"mean_charges_e": {"Ti": 1.47, "Mn": 0.67, "Rh": -1.34}, "mean_basin_volumes_Å3": {"Ti": 9.4, "Mn": 11.5, "Rh": 19.5}}, "ground_state": {"method": "r²SCAN", "program": "our DFT code", "energy_above_hull_meV_per_atom": 16, "magnetic_order": "antiferromagnetic"}, "run_times": {"this_property": ["Our DFT code, r²SCAN single point with Bader charges (24 atoms, 270 k-points, spin-polarised): 2.9 min on 16 vCPUs (AMD EPYC)."]}}